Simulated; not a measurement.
{"formula": "Ba5Al2Si7", "space_group": "C2/m", "property": "relaxed structure and formation energy", "method": {"name": "r²SCAN", "program": "dft", "known_error": "On alloys and other crystals with few anions or none in our tests, it missed measured formation enthalpies by 0.05 eV per atom and volumes by 1.5% on average. Its competing phases and elements may have used any of our builds. Put on one zero, their energies agreed within 0.13 meV per atom in nine of ten, but about one magnetic run in fifty ended in another state."}, "notes": ["A learned potential took the relaxation's first steps, and DFT finished it. No distortion of lower symmetry was looked for, except any that an order of spins or orbitals brings, so the crystal may be unstable against one.", "The hull is built from a list of measured and predicted phases of these elements, in the same method. Most of those were relaxed by a learned potential and then loosely by DFT, which in a few left the potential's cell as it was.", "The states at the Fermi level are averaged over about 0.1 eV.", "A label such as Ba1 counts that element's sites, in the structure's order.", "The formation energy is relative to bcc Ba, fcc Al and diamond Si.", "Our list of phases has no other structure of this formula, so none was compared."], "values": {"formation_energy_eV_per_atom": -0.48, "energy_above_hull_meV_per_atom": 0, "cohesive_energy_eV_per_atom": 4.05, "band_gap_eV": 0.0, "states_at_fermi_level_per_eV_per_atom": 0.35, "unenhanced_sommerfeld_coefficient_mJ_per_K2_per_mol_of_atoms": 0.82, "density_g_per_cm3": 3.95, "volume_Å3_per_atom": 28.13, "magnetic_order": "none", "dimensions_of_bonding": 3, "is_polar": false, "nearest_neighbours_Å": {"Si–Si": 2.43, "Al–Si": 2.44, "Ba–Si": 3.36}, "neighbours": {"Ba1": "10 Si at 3.36 to 3.59 Å", "Ba2": "8 Si at 3.48 to 3.68 Å, 4 Al (2 at 3.54 and 2 at 3.62 Å) and 6 Ba (2 at 4.26, 2 at 4.33 and 2 at 4.39 Å)", "Ba3": "8 Si at 3.47 to 3.81 Å, 1 Al at 3.51 Å and 2 Ba at 4.07 Å", "Ba4": "8 Si at 3.41 to 3.90 Å, 3 Al (1 at 3.47, 1 at 3.55 and 1 at 3.82 Å) and 6 Ba at 4.07 to 4.52 Å", "Al1": "3 Si (1 at 2.46 and 2 at 2.47 Å) and 6 Ba (2 at 3.54, 2 at 3.62 and 2 at 3.82 Å)", "Al2": "4 Si (1 at 2.44, 2 at 2.50 and 1 at 2.55 Å) and 5 Ba (2 at 3.47, 1 at 3.51 and 2 at 3.55 Å) [1 more Si at 3.29 Å]", "Si1": "1 Al at 2.47 Å, 1 Si at 2.48 Å (Al–Si–Si 112°) and 7 Ba at 3.41 to 3.81 Å", "Si2": "3 Si (1 at 2.45 and 2 at 2.50 Å), 1 Al at 2.55 Å and 5 Ba (2 at 3.42, 1 at 3.47 and 2 at 3.53 Å)", "Si3": "2 Si at 2.46 and 2.48 Å, 1 Al at 2.47 Å and 6 Ba (2 at 3.47, 2 at 3.51 and 2 at 3.63 Å)", "Si4": "3 Si (2 at 2.43 and 1 at 2.45 Å), 1 Al at 3.29 Å and 6 Ba at 3.45 to 3.60 Å", "Si5": "2 Al at 2.44 and 2.46 Å, 1 Si at 2.46 Å and 6 Ba (2 at 3.43, 2 at 3.48 and 2 at 3.90 Å)", "Si6": "2 Si at 2.43 and 2.50 Å, 1 Al at 2.50 Å and 6 Ba at 3.36 to 3.81 Å [1 more Si at 3.66 Å]"}, "shortest_distances_of_other_pairs_Å": {"Al–Al": 3.88}, "lowest_mixture_of_other_formulas": [{"formula": "Ba7Al4Si9", "space_group": "Fmm2", "share_of_atoms": 0.714, "formation_energy_eV_per_atom": -0.474, "structure_is_by_analogy": true}, {"formula": "BaSi2", "space_group": "Pnma", "share_of_atoms": 0.161, "formation_energy_eV_per_atom": -0.456, "structure_is_from": "the Materials Project"}, {"formula": "Ba3Si4", "space_group": "P4_2/mnm", "share_of_atoms": 0.125, "formation_energy_eV_per_atom": -0.513, "structure_is_from": "the Materials Project"}], "energy_above_that_mixture_meV_per_atom": -4}, "structure": {"cell": {"a": 8.512, "b": 10.365, "c": 18.336, "beta": 103.15}, "sites": [["Ba", "4g", 0, 0.2104, 0], ["Ba", "4h", 0, 0.2495, 0.5], ["Ba", "4i", 0.2577, 0, 0.8563], ["Ba", "8j", 0.1531, 0.2247, 0.2875], ["Al", "4i", 0.2766, 0, 0.57], ["Al", "4i", 0.4228, 0, 0.2359], ["Si", "4i", 0.0729, 0, 0.6465], ["Si", "4i", 0.1494, 0, 0.1427], ["Si", "4i", 0.2059, 0, 0.4317], ["Si", "4i", 0.3203, 0, 0.052], ["Si", "4i", 0.434, 0, 0.37], ["Si", "8j", 0.1515, 0.3235, 0.8585]], "relaxed_in": "r²SCAN", "before_relaxation": {"source": "a guess, made by putting other elements into another crystal's structure, and relaxing or resizing it with learned potentials", "space_group": "C2/m", "cell": {"a": 8.508, "b": 10.359, "c": 18.25, "beta": 103.27}, "sites": [["Ba", "4g", 0, 0.2097, 0], ["Ba", "4h", 0, 0.2476, 0.5], ["Ba", "4i", 0.2614, 0, 0.8563], ["Ba", "8j", 0.1526, 0.2263, 0.2888], ["Al", "4i", 0.2789, 0, 0.5694], ["Al", "4i", 0.428, 0, 0.2393], ["Si", "4i", 0.0763, 0, 0.6476], ["Si", "4i", 0.1537, 0, 0.1421], ["Si", "4i", 0.2024, 0, 0.4315], ["Si", "4i", 0.3227, 0, 0.0529], ["Si", "4i", 0.4301, 0, 0.3727], ["Si", "8j", 0.152, 0.3247, 0.8578]]}}, "notes_on_the_results": {"notes": ["The relaxed crystal is itself among the listed phases, one built by analogy with a form of Ba₅Al₂Ge₇.", "No lower state came from starting with parallel or opposed spins."]}, "run_times": {"relaxation_and_ground_state": ["The learned potential PET-MAD, first guess at the structure, which DFT may not use (28 atoms): 18 s on 4 vCPUs (AMD EPYC).", "r²SCAN single point, 12 runs: from 10 s (28 atoms, 48 k-points, light settings) to 47 s (28 atoms, 48 k-points, spin-polarised, light settings) on 16 vCPUs (AMD EPYC), summing to 4.8 min.", "r²SCAN relaxation (28 atoms, 60 k-points, 6 steps): 26 s on 16 vCPUs (AMD EPYC).", "r²SCAN single point with band energies (28 atoms, 60 k-points, bands at 106 k-points): 45 s on 16 vCPUs (AMD EPYC).", "Together these used 97 vCPU-minutes."]}}